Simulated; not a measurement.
{"formula": "Na3Pu2VSe6", "space_group": "C2/m", "property": "relaxed structure and formation energy", "method": {"name": "r²SCAN", "program": "dft", "known_error": "On compounds of Pa to Cm in our tests, with or without rVV10, it missed over 50 measured formation enthalpies by 0.07 to 0.08 eV per atom and 147 volumes by 2.2% on average."}, "notes": ["A learned potential took the relaxation's first steps, and DFT finished it. No distortion of lower symmetry was looked for, except any that an order of spins or orbitals brings, so the crystal may be unstable against one.", "The values with spin–orbit coupling rest on a further run, with no atom moved and the spins started along c. All the others leave it out. With Pa to Cm we haven't tested the coupling's effect on the formation energy against measurement, and it can differ much between functionals and between programs.", "The hull is built from a list of measured and predicted phases of these elements, in the same method. Most of those were relaxed by a learned potential and then loosely by DFT, which in a few left the potential's cell as it was.", "In our tests the cohesive energies of 22 transition metals missed by 0.4 eV per atom on average, and a compound carries its elements' errors in proportion.", "In our tests the cohesive energies of Th to Cm missed by up to 1 eV per atom.", "The density takes Pu's mass number as 244.", "A label such as Na1 counts that element's sites, in the structure's order.", "Our list of phases has no other structure of this formula, so none was compared.", "A partly filled 5f shell has several states in r²SCAN, and a calculation can end in one that is up to 0.1 eV per atom above the lowest, with another gap and another ranking of the magnetic orders.", "The moments on plutonium are the spins alone, without the orbital moment, which opposes the spin and is usually as large or larger. The real moments on plutonium, and their order, may be quite different, or they may vanish. With five 5f electrons plutonium's real moment is about 1 μB at most, and with six it is zero, so a larger spin here doesn't mean a larger real moment.", "Plutonium has no stable isotope, so this crystal is radioactive.", "r²SCAN can give a metal moments that are too large, or that the real one lacks, and can choose the wrong order."], "caution": "Some of these results are doubtful; see the notes after them.", "structure": {"cell": {"a": 7.001, "b": 12.317, "c": 7.301, "beta": 109.02}, "sites": [["Na", "2a", 0, 0, 0], ["Na", "4g", 0, 0.3304, 0], ["Pu", "4h", 0, 0.1653, 0.5], ["V", "2d", 0, 0.5, 0.5], ["Se", "4i", 0.2613, 0, 0.7268], ["Se", "8j", 0.2309, 0.3433, 0.7246]], "relaxed_in": "r²SCAN", "before_relaxation": {"source": "a calculated one from the Alexandria database", "space_group": "C2/m", "cell": {"a": 6.994, "b": 12.127, "c": 7.372, "beta": 108.56}, "sites": [["Na", "2a", 0, 0, 0], ["Na", "4g", 0, 0.3303, 0], ["Pu", "4h", 0, 0.1664, 0.5], ["V", "2d", 0, 0.5, 0.5], ["Se", "4i", 0.2632, 0, 0.7221], ["Se", "8j", 0.2306, 0.344, 0.7234]]}}, "values": {"formation_energy_eV_per_atom": -1.562, "energy_above_hull_meV_per_atom": 22, "cohesive_energy_eV_per_atom": 4.02, "band_gap_eV": 0.0, "states_at_fermi_level_per_eV_per_atom": 0.17, "unenhanced_sommerfeld_coefficient_mJ_per_K2_per_mol_of_atoms": 0.41, "density_g_per_cm3": 6.04, "volume_Å3_per_atom": 24.8, "magnetic_order": "ferromagnetic", "kind_of_order_is_decided_in_this_method": false, "net_moment_μB_per_formula_unit": 12.0, "formation_energy_with_spin_orbit_eV_per_atom": -1.559, "band_gap_with_spin_orbit_eV": 0.0, "states_at_fermi_level_with_spin_orbit_per_eV_per_atom": 0.31, "dimensions_of_bonding": 3, "is_polar": false, "nearest_neighbours_Å": {"V–Se": 2.7, "Pu–Se": 2.87, "Na–Se": 2.97}, "neighbours": {"Na1": "6 Se (4 at 2.97 and 2 at 3.11 Å) [NaSe₆ octahedron, angles 81 to 99°]", "Na2": "6 Se (2 at 2.97, 2 at 2.99 and 2 at 3.11 Å) [NaSe₆ octahedron, angles 80 to 97°]", "Pu": "6 Se (4 at 2.87 and 2 at 2.90 Å) [PuSe₆ octahedron, angles 82 to 94°]", "V": "6 Se (4 at 2.70 and 2 at 2.71 Å) [VSe₆ octahedron]", "Se1": "1 V at 2.71 Å, 2 Pu at 2.87 Å and 3 Na (2 at 2.99 and 1 at 3.11 Å)", "Se2": "1 V at 2.70 Å, 2 Pu at 2.87 and 2.90 Å and 3 Na (2 at 2.97 and 1 at 3.11 Å)"}, "lowest_mixture_of_other_formulas": [{"formula": "NaPuSe2", "space_group": "R-3m", "share_of_atoms": 0.667, "formation_energy_eV_per_atom": -1.799, "structure_is_by_analogy": true}, {"formula": "NaVSe2", "space_group": "C2/m", "share_of_atoms": 0.333, "formation_energy_eV_per_atom": -1.151, "structure_is_by_analogy": true}], "energy_above_that_mixture_meV_per_atom": 22}, "notes_on_the_results": {"notes": ["The states at the Fermi level are averaged over about 0.1 eV. Its bands overlap so little that this average may be what gives it most of them, so they and the Sommerfeld coefficient are only rough.", "Through its 6 Se, each Na shares edges with 6 Na, 4 Pu and 2 V, and corners with 4 Pu and 2 V. Through its 6 Se, Pu shares edges with 6 Na, 3 Pu and 3 V, and corners with 6 Na. Through its 6 Se, V shares edges with 6 Na and 6 Pu, and corners with 6 Na.", "The formation energy is relative to bcc Na, distorted δ-Pu (not its usual form, antiferromagnetic in r²SCAN, unlike the real metal), bcc V and trigonal Se.", "The magnetic order is undecided, since the lowest states are too close to rank with confidence.", "It has no gap, as the valence and conduction bands overlap, by at least 0.05 eV. r²SCAN puts the filled 5f levels of plutonium too high and the empty ones too low, which can close a gap, and then makes its magnetic order unreliable.", "With spin–orbit coupling any gap is at most 0.03 eV.", "Its bands, in r²SCAN, touch or overlap only slightly, and that functional can close a real gap."]}, "run_times": {"relaxation_and_ground_state": ["The learned potential PET-OMat, first guess at the structure, which DFT may not use (12 atoms): 9 s on 4 vCPUs (Intel Xeon).", "r²SCAN single point (12 atoms, 36 k-points, spin-polarised): 96 s on 4 vCPUs (Intel Xeon).", "r²SCAN single point, 21 runs (spin-polarised): from 26 s (12 atoms, 180 k-points, light settings) to 37 min (48 atoms, 72 k-points) on 16 vCPUs, summing to 1.8 h.", "r²SCAN single point (24 atoms, 90 k-points, spin-polarised, light settings): 9.6 min on 32 vCPUs (Intel Xeon).", "r²SCAN relaxation, 3 runs (spin-polarised): from 75 s (12 atoms, 135 k-points, 2 steps) to 35 min (48 atoms, 45 k-points, 6 steps) on 16 vCPUs, summing to 38 min.", "r²SCAN single point with band energies, 4 runs (12 atoms, 288 k-points, spin-polarised): from 67 s (bands at 27 k-points) to 2.8 min (bands at 10 k-points) on 16 vCPUs, summing to 7.7 min.", "r²SCAN single point with density of states (12 atoms, 4×4×4 k-mesh, 8×8×8 k-mesh for the density of states, spin-polarised): 35 s on 16 vCPUs (AMD EPYC).", "r²SCAN+SOC single point with density of states (12 atoms, 4×4×4 k-mesh, 8×8×8 k-mesh for the density of states): 10 min on 16 vCPUs (Intel Xeon).", "r²SCAN+SOC single point with band energies (12 atoms, 4×4×4 k-mesh, bands at 17 k-points): 2.6 min on 16 vCPUs (AMD EPYC).", "Together these used 50 vCPU-hours."]}}